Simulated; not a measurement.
{"material": "amorphous Sb₂₀Te₈₀", "family": "chalcogenide glasses", "design": {"Ge": 0, "As": 0, "Sb": 20, "Si": 0, "Ga": 0, "chalcogens": {"Te": 100}}, "nominal_atomic_percent": {"Sb": 20, "Te": 80.0}, "method": "One small cell of this glass, which a learned potential quenched from the melt. r²SCAN-D3 in the DFT code relaxed the atoms without spin, in a cell whose volume the potential had set, and HSE06 was run on the result. A gap lies between a cell's highest filled and lowest empty levels at Γ. The gap without tail states leaves about four orbitals per hundred atoms out of each band. The formation energy is from the elements' crystals, with no correction. The quench is many orders of magnitude faster than any real melt's, and the glass has no hydrogen or pores, so a deposited film may be denser or lighter. This composition may crystallise or unmix when it is really melted. In tests r²SCAN-D3 lowered the potential's resting cells by 20 to 75 meV/atom, so the potential's structures are approximate. No glass with Sb and without Ge was compared with measurements. In such selenides this potential has given Sb four Se at 2.72 Å, where measured Ge–Ga–Sb–Se glasses have three at 2.58 Å, so this network may be its artefact.", "check_against_measurements": "None of these values has been checked against measurements.", "atoms_in_the_cell": {"Sb": 16, "Te": 64}, "shows_crystalline_order": false, "formation_energy_ev_per_atom": 0.048, "r2scan_gap_ev": 0.318, "r2scan_gap_without_tail_states_ev": 0.711, "hse06_gap_ev": 0.423, "hse06_gap_without_tail_states_ev": 0.932, "relaxation": {"converged": true, "steps": 32, "energy_change_ev": -3.21, "largest_force_left_ev_per_angstrom": 0.032}, "structure_from_the_learned_potential": {"cubic_cell_side_angstrom": 14.032, "positions_angstrom": {"Sb": [[4.737, 11.615, 2.129], [1.298, 11.33, 13.365], [4.167, 7.43, 12.678], [11.892, 11.68, 2.168], [6.017, 1.118, 8.272], [3.456, 12.527, 9.745], [7.282, 5.05, 6.794], [4.419, 0.821, 13.161], [8.67, 10.499, 1.032], [10.955, 12.003, 11.577], [10.357, 6.753, 2.463], [3.252, 4.0, 1.841], [0.391, 6.749, 0.516], [2.786, 2.966, 6.552], [12.435, 12.03, 6.821], [7.524, 3.043, 1.263]], "Te": [[0.548, 5.568, 9.885], [7.616, 1.502, 10.652], [0.55, 12.324, 3.255], [10.395, 13.487, 9.159], [5.473, 8.468, 10.273], [5.368, 11.166, 4.911], [4.229, 11.933, 12.669], [12.422, 2.481, 6.485], [1.63, 8.73, 11.961], [11.89, 13.955, 0.46], [5.226, 4.338, 4.742], [3.651, 0.809, 1.923], [12.936, 9.862, 5.055], [11.453, 3.769, 1.279], [0.399, 7.93, 6.638], [7.431, 6.799, 13.562], [2.986, 10.049, 5.867], [10.184, 7.895, 6.499], [7.642, 13.081, 2.315], [13.686, 1.512, 4.071], [9.424, 9.244, 3.565], [1.874, 12.647, 6.983], [13.902, 10.508, 9.055], [10.146, 7.995, 13.733], [2.057, 10.159, 2.105], [12.525, 4.872, 11.747], [12.683, 9.962, 13.946], [8.548, 12.195, 5.21], [8.142, 11.304, 11.917], [0.726, 0.213, 0.913], [0.84, 3.899, 0.341], [7.352, 0.253, 13.729], [6.718, 7.838, 6.342], [9.831, 2.786, 3.341], [4.193, 7.251, 5.247], [12.01, 2.303, 10.806], [10.282, 3.044, 8.695], [6.106, 9.301, 1.179], [3.011, 6.962, 1.652], [8.478, 8.723, 10.664], [0.321, 12.866, 10.888], [7.269, 4.331, 10.962], [8.13, 1.923, 6.158], [3.693, 0.322, 5.638], [1.218, 3.85, 4.314], [9.337, 5.744, 9.416], [2.902, 9.352, 9.391], [9.817, 11.032, 7.678], [13.17, 7.019, 3.026], [11.406, 9.502, 10.216], [3.023, 5.023, 11.559], [2.664, 6.063, 7.616], [9.458, 3.807, 13.312], [0.534, 1.906, 8.118], [1.28, 1.349, 12.293], [3.531, 1.431, 9.897], [12.378, 6.653, 8.047], [5.121, 3.838, 13.508], [7.141, 5.845, 2.163], [10.979, 13.52, 4.621], [6.078, 12.338, 8.587], [5.22, 4.744, 8.824], [6.198, 1.633, 4.02], [10.135, 5.332, 5.127]]}}, "structure_relaxed_by_dft": {"cubic_cell_side_angstrom": 14.032, "positions_angstrom": {"Sb": [[4.408, 11.524, 2.255], [1.497, 11.516, 13.462], [4.196, 7.346, 12.414], [11.718, 11.988, 2.374], [5.851, 1.002, 8.278], [3.447, 12.414, 9.8], [7.447, 5.196, 6.798], [5.032, 0.667, 13.018], [8.083, 10.053, 0.782], [11.559, 11.776, 12.111], [10.598, 6.51, 2.319], [3.242, 3.803, 1.729], [0.421, 6.593, 0.266], [2.919, 3.16, 6.376], [12.451, 12.063, 6.952], [7.177, 3.534, 1.254]], "Te": [[13.999, 5.942, 10.028], [7.608, 1.236, 10.635], [0.408, 12.487, 3.445], [10.761, 13.441, 9.395], [5.509, 8.871, 10.079], [5.166, 11.195, 5.002], [4.56, 11.871, 12.498], [12.529, 2.596, 6.467], [1.784, 8.912, 11.997], [11.729, 0.028, 0.422], [5.222, 4.554, 4.504], [3.627, 0.732, 1.566], [12.928, 9.775, 5.13], [11.289, 3.498, 1.376], [14.016, 7.606, 6.432], [8.092, 7.258, 13.268], [2.818, 10.31, 6.243], [9.971, 8.385, 6.044], [7.556, 12.492, 2.352], [13.576, 2.077, 3.878], [9.575, 9.128, 3.295], [1.699, 12.821, 7.097], [13.712, 10.447, 8.952], [10.854, 7.572, 13.473], [1.814, 10.174, 2.443], [12.199, 4.788, 11.818], [12.945, 10.262, 0.139], [8.616, 12.269, 5.542], [8.318, 11.398, 12.124], [0.658, 0.177, 0.893], [0.733, 3.731, 0.354], [7.731, 0.244, 0.217], [7.324, 8.097, 6.853], [9.533, 2.914, 3.555], [3.411, 6.831, 4.912], [12.346, 2.118, 10.974], [10.212, 2.451, 8.836], [5.455, 9.146, 1.099], [3.03, 6.858, 1.391], [8.411, 9.049, 10.639], [0.401, 12.809, 11.043], [7.107, 3.906, 11.008], [8.197, 2.006, 6.439], [3.955, 0.579, 5.536], [1.248, 4.221, 4.305], [9.268, 5.14, 9.174], [2.739, 9.237, 9.245], [9.807, 11.148, 7.842], [13.399, 7.009, 2.808], [11.982, 9.194, 10.702], [2.646, 5.269, 11.167], [2.958, 6.324, 7.651], [9.317, 3.501, 13.393], [0.751, 1.885, 7.951], [0.955, 1.439, 12.28], [3.523, 1.267, 10.008], [11.893, 6.313, 7.81], [5.041, 3.923, 13.326], [7.387, 6.248, 1.927], [10.822, 13.73, 4.689], [6.042, 12.21, 8.48], [5.306, 5.047, 8.791], [6.265, 1.709, 4.35], [10.484, 5.122, 5.046]]}}, "run_times": ["a learned potential's quench at 0.5 K/ps in LAMMPS, 4 melts to a run, 4 runs (400 atoms): 5,866 to 5,927 s each on 4 vCPUs (AMD EPYC).", "a learned potential's quench of 6 small cells in LAMMPS (80 atoms): 299 s on 4 vCPUs (AMD EPYC).", "r²SCAN-D3 relaxation, 6 runs (80 atoms): 331 to 636 s each on 16 vCPUs (AMD EPYC).", "r²SCAN-D3 single point, 6 runs (80 atoms): 13 to 20 s each on 16 vCPUs (AMD EPYC).", "HSE06 single point, 6 runs (80 atoms): 42 to 78 s each on 16 vCPUs (AMD EPYC)."]}